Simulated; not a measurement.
{"formula": "YCoP", "space_group": "I4_1md", "property": "magnetic moments under pressure", "method": {"name": "r²SCAN, from cells of slightly less and more volume with the shape and atoms relaxed, at 0 K", "program": "dft", "known_error": "In our tests of r²SCAN on three strongly magnetic metals, the net moment's fall with pressure was within 12% of the measured one in two of them, but three times too small in YFe₂, and in 29 crystals whose d ln m/d ln V was 1 or more, another meta-GGA found no magnetic order in half, and typically differed by a factor of two in the rest."}, "notes": ["The remaining notes are on the crystal's structure and ground state.", "r²SCAN puts the magnetic metals Cr, Fe and Co too low in energy beside many of their compounds, so one that has been made can seem unstable, most of all where that element is among its competing phases.", "r²SCAN can give a metal moments that are too large, or that the real one lacks, and can choose the wrong order."], "caution": "The crystal's structure or ground state is in some doubt; see the notes after the results.", "structure": {"cell": {"a": 3.898, "c": 13.225}, "sites": [["Y", "4a", 0, 0, 0], ["Co", "4a", 0, 0, 0.4124], ["P", "4a", 0, 0, 0.5811]], "relaxed_in": "r²SCAN", "starting_structure": "a calculated one from the Alexandria database"}, "values": {"log_moment_slope_with_log_volume": 6.11, "hydrostatic_bulk_modulus_GPa": 126}, "ground_state": {"method": "r²SCAN", "program": "dft", "energy_above_hull_meV_per_atom": 163, "magnetic_order": "ferromagnetic", "kind_of_order_is_decided_in_this_method": false}, "notes_on_the_results": {"notes": ["With 2% less and more volume (steps of 0.02 in ln V), and the shape and atoms relaxed, in the same magnetic order, the pressure changes by +2.63 and −2.41 GPa, which is a bulk modulus of 126 GPa. Each 1% of volume changes a by 0.38% and c by 0.23%.", "The integral of the spin density's size, which is 0.31 μB per atom, changes by −12.84% when squeezed and by +11.59% when stretched, so d ln m/d ln V is 6.11. The net moment changes by −0.075 and +0.064 μB per formula unit.", "The remaining notes are on the crystal's structure and ground state.", "The magnetic order is undecided, since the lowest states are too close to rank with confidence."]}, "run_times": {"this_property": ["r²SCAN relaxation in a fixed cell, 5 runs (6 atoms, 972 k-points, spin-polarised): from 12 s (2 steps) to 48 s (4 steps) on 16 vCPUs, summing to 2.1 min."]}}